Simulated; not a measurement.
{"formula": "Tl2Sr(SeO4)2", "space_group": "R-3m", "property": "phonon spectrum", "method": {"name": "harmonic phonons by finite displacements in r²SCAN", "program": "Our DFT code for the forces and phonopy 4.13 for the interpolation, with our own scripts for the force constants and sums", "known_error": "In our tests of r²SCAN, 11 of 136 crystals with a measured structure had an imaginary mode, and in 7 crystals whose lowest mode was at 20i to 73i cm⁻¹, VASP's lay within 9 cm⁻¹ of it."}, "notes": ["The force constants are from frozen waves at 4 distinct wavevectors, on a superlattice that is at least 11 Å across.", "The LO–TO splitting is from Born charges and ε∞ found by perturbation theory in our DFT code with r²SCAN.", "The optical frequencies at Γ are without the shift of the longitudinal modes.", "The zone's boundary is listed only where a wave doubles the cell.", "The dispersion's lines are in the reciprocal axes of the conventional cell, and run from Γ up to the wave that doubles the primitive cell. A point with * is interpolated, which is least sure for the lowest branches, and can make a real mode imaginary. At ζ = 0 the longitudinal modes have their shift for that direction.", "A negative frequency is an imaginary one.", "Wavevectors q are in the reciprocal axes of the conventional cell.", "The vibrations are calculated without spin–orbit coupling, which can shift them with such heavy atoms.", "The remaining notes are on the crystal's structure and ground state.", "The gap in r²SCAN is typically 20 to 30% too narrow, by our tests."], "caution": "Some of these results are doubtful; see the notes after them.", "structure": {"cell": {"a": 5.749, "c": 22.287}, "sites": [["Tl", "6c", 0, 0, 0.2017], ["Sr", "3a", 0, 0, 0], ["Se", "6c", 0, 0, 0.3954], ["O", "6c", 0, 0, 0.3216], ["O", "18h", 0.1566, 0.8434, 0.5802]], "relaxed_in": "r²SCAN", "starting_structure": "a calculated one from the Materials Cloud three-dimensional crystals database, as copied in the data set Massive Atomic Diversity"}, "values": {"has_imaginary_modes": true, "most_imaginary_frequency_cm-1": -63, "most_imaginary_at": "q = (0, 0, 3/2)", "highest_frequency_cm-1": 919, "optical_frequencies_at_gamma_cm-1": [-59, -59, 45, 45, 48, 48, 56, 79, 93, 93, 115, 115, 118, 118, 118, 148, 162, 162, 328, 328, 335, 335, 375, 375, 395, 395, 421, 459, 830, 833, 839, 839, 840, 840, 866, 871], "highest_longitudinal_frequency_at_gamma_cm-1": 919, "frequencies_at_zone_boundary_cm-1": {"q = (0, 0, 3/2)": [-63, -63, 29, 29, 31, 31, 40, 53, 53, 73, 89, 90, 90, 114, 116, 126, 126, 128, 157, 157, 167, 329, 329, 334, 334, 375, 375, 395, 395, 453, 458, 832, 833, 837, 837, 842, 842, 869, 919], "q = (1/2, 0, 1/2)": [-58, 27, 29, 30, 36, 49, 50, 53, 61, 72, 78, 88, 95, 103, 122, 136, 147, 154, 157, 157, 172, 327, 328, 328, 359, 374, 392, 400, 402, 432, 438, 829, 829, 838, 839, 851, 861, 866, 889], "q = (0, 1/2, 1)": [-54, 24, 29, 36, 37, 47, 48, 64, 64, 66, 79, 87, 103, 104, 122, 134, 148, 149, 157, 158, 170, 327, 330, 333, 351, 373, 396, 400, 404, 428, 440, 829, 829, 837, 840, 852, 867, 872, 881]}, "dispersion_cm-1": {"(ζ, 0, 0)": {"ζ = 0": [-59, -32, 0, 0, 0, 45, 48, 48, 56, 79, 82, 93, 93, 115, 115, 118, 118, 118, 148, 162, 190, 328, 328, 335, 335, 375, 395, 395, 412, 421, 459, 830, 833, 839, 839, 840, 866, 871, 887], "ζ = 3/4*": [-61, -26, 25, 28, 33, 42, 52, 53, 58, 64, 80, 84, 99, 119, 122, 125, 133, 139, 157, 159, 172, 328, 331, 331, 346, 375, 385, 397, 397, 441, 448, 828, 832, 838, 840, 848, 856, 867, 899], "ζ = 7/8*": [-62, -52, 22, 23, 34, 38, 46, 52, 52, 65, 83, 88, 97, 116, 118, 124, 129, 131, 156, 159, 170, 329, 330, 333, 337, 375, 378, 396, 396, 448, 455, 829, 833, 837, 841, 842, 847, 868, 912], "ζ = 3/2": [-54, 24, 29, 36, 37, 47, 48, 64, 64, 66, 79, 87, 103, 104, 122, 134, 148, 149, 157, 158, 170, 327, 330, 333, 351, 373, 396, 400, 404, 428, 440, 829, 829, 837, 840, 852, 867, 872, 881]}, "(ζ, ζ, 0)": {"ζ = 0": [-59, -32, 0, 0, 0, 45, 48, 48, 56, 79, 82, 93, 93, 115, 115, 118, 118, 118, 148, 162, 190, 328, 328, 335, 335, 375, 395, 395, 412, 421, 459, 830, 833, 839, 839, 840, 866, 871, 887], "ζ = 1/3*": [-39, -39, 28, 36, 37, 52, 54, 62, 71, 72, 88, 90, 93, 110, 111, 136, 138, 143, 166, 169, 169, 323, 335, 336, 346, 370, 398, 400, 410, 427, 435, 827, 828, 839, 839, 857, 866, 870, 877], "ζ = 1/2": [-54, 24, 29, 36, 37, 47, 48, 64, 64, 66, 79, 87, 103, 104, 122, 134, 148, 149, 157, 158, 170, 327, 330, 333, 351, 373, 396, 400, 404, 428, 440, 829, 829, 837, 840, 852, 867, 872, 881]}, "(0, 0, ζ)": {"ζ = 0": [-59, -59, 0, 0, 0, 45, 45, 48, 48, 56, 93, 93, 108, 115, 115, 118, 118, 118, 162, 162, 167, 328, 328, 335, 335, 375, 375, 395, 395, 451, 459, 832, 833, 839, 839, 840, 840, 866, 919], "ζ = 3/4*": [-61, -61, 16, 16, 30, 39, 39, 51, 51, 61, 91, 91, 101, 114, 116, 122, 122, 123, 160, 160, 167, 328, 328, 334, 334, 375, 375, 395, 395, 452, 458, 831, 833, 837, 837, 841, 841, 868, 919], "ζ = 3/2": [-63, -63, 29, 29, 31, 31, 40, 53, 53, 73, 89, 90, 90, 114, 116, 126, 126, 128, 157, 157, 167, 329, 329, 334, 334, 375, 375, 395, 395, 453, 458, 832, 833, 837, 837, 842, 842, 869, 919]}}, "density_of_states": {"bin_width_cm-1": 50, "percent_of_modes": [13, 16, 13, 9, 0, 0, 9, 9, 7, 1, 0, 0, 0, 0, 0, 0, 11, 9, 0], "percent_imaginary": 4.1}, "mean_frequency_cm-1": null, "zero_point_energy_meV_per_atom": null, "vibrational_entropy_J_per_K_mol_atoms": null, "isochoric_heat_capacity_J_per_K_mol_atoms": null}, "ground_state": {"method": "r²SCAN", "program": "our DFT code", "energy_above_hull_meV_per_atom": 0, "magnetic_order": "none"}, "notes_on_the_results": {"notes": ["There are imaginary modes at 4 of the 4 wavevectors that were calculated. The lowest calculated mode is 63i cm⁻¹ at q = (0, 0, 3/2). It has 59% of its kinetic energy on O and 39% on Sr, and moves the atoms mostly perpendicular to c. O moves furthest. So the crystal would distort at 0 K, unless zero-point motion prevents it. Heat can make such a structure stable, which harmonic phonons can't show.", "The sums over the modes don't count as values, since they need every mode to be real. With every imaginary mode, which is 4.1% of all, taken as a real one of the same size, the sums over the zone give a mean frequency of 319 cm⁻¹, a zero-point energy of 59.3 meV per atom, and at 298 K an entropy of 31.4 and a heat capacity of 19.5 J/(K·mol of atoms). The lowest gap in the spectrum runs from 190 to 323 cm⁻¹."]}, "run_times": {"this_property": ["Our DFT code, r²SCAN single point, 13 runs (13 atoms, 4×4×4 k-mesh): 13 to 31 s each on 4 vCPUs (AMD EPYC), summing to 4.5 min.", "Our DFT code, r²SCAN single point, 32 runs (26 atoms, 32 k-points): 10 to 20 s each on 16 vCPUs (AMD EPYC), summing to 7.8 min.", "Our DFT code, r²SCAN DFPT permittivity and Born charges with their ground state (13 atoms, 49 k-points, further k-points of its own for the field's response): 10 s on 16 vCPUs (AMD EPYC).", "phonopy, phonon spectrum and thermal properties from given force constants (13 atoms): 4 s on 4 vCPUs (AMD EPYC).", "phonopy, phonon density of states from given force constants (13 atoms): 3 s on 4 vCPUs (AMD EPYC).", "phonopy, phonon dispersion from given force constants (13 atoms): 2 s on 4 vCPUs (AMD EPYC).", "Together these used 2.4 vCPU-hours."]}}